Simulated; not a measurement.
{"what": "The least recoil energy that knocks Hf off a surface, as in sputtering and in the ion step of plasma atomic layer etching", "surface": "a rearranged form of bare monoclinic HfO₂(001), then modified (O replaced by 2 F: 1 in the cell, or 0.9 per nm²)", "kick": "It's given to the Hf atom, along the outward normal.", "series": "Other records change the material, its ending, the modifier, its coverage, the kicked atoms or the angle.", "method": "Born–Oppenheimer molecular dynamics in plane-wave PAW DFT, with r²SCAN in VASP, a cutoff of 400 eV and no dipole correction. It has Γ alone, Gaussian smearing of 0.08 eV, whose free energy it follows, and the PAW files F, Hf_pv and O.", "search": "The kicked atoms are given one common velocity, and the rest start still, at 0 K. Velocity Verlet moves them on VASP's forces, with no thermostat and a time step that keeps each move under about 0.1 Å. As bonds stretch, the electrons are solved again from spin-polarised starts, and a lower state is taken. A trial near the threshold then goes back to about where that state became the lower. The energy that it still gains is added to the outward motion of the kicked atoms and their ligands. A trial ends once the leading atom has turned back, or has come clear, with whatever it carries, by 2.5 Å more than the covalent radii's sum and at least 4 Å, or by 0.8 Å less once it's over the whole slab and pulled by under 0.2 eV/Å. One that does neither in 1.6 ps or 700 steps, or that nears the slab's next image, counts as not leaving. One that is clear counts as leaving if it has energy to spare. That is its kinetic energy along the normal, less the binding that remains and the numerical drift of the total energy, of which a hot molecule, or one with atoms that weren't kicked, is charged only its rise's share. The binding comes from the slab and the fragment calculated apart, each neutral and as it stands. Kicks are tried until one that takes it off and one that doesn't lie within 6%. That assumes that a stronger kick never does less, which can fail where the atom runs into others or can take them with it. Where that seemed likely, a weaker kick was tried too.", "limits": "This is one site and one direction, and counts only the first flight. What leaves is taken to be neutral, and the electrons stay in their lowest state that was found. Their total spin is free to change, which a real flight may be too quick for, and would then cost more. There are no vibrations, which would spread the threshold, and no spin–orbit coupling, which would lower it for a heavy open-shell atom. It isn't the ion energy at which sputtering begins, since an ion passes on only part of its energy, and that has to be turned outwards.", "check_against_measurements": "Three thresholds in r²SCAN were checked against electron-beam damage. A threshold's largest part is the energy to free an atom, which was checked by 24 elements' cohesive energies, without zero-point or spin–orbit terms. In r²SCAN those are a mean of 0.36 eV (6%) off, and the differences between elements 0.51 eV (25%), of which 94% have the right sign. The three thresholds meet the marks that were set beforehand, and those differences miss theirs, of 20%. Neither check has a surface of this sort, so it's unchecked.", "slab": "Hf₃₂F₂O₆₃, over 106 Å². The slab was cut from the bulk crystal, with 4 trilayers, of which the lowest is held. Its back is bare and relaxed. All that, and any count in its name, describes the surface as it was first made. A further search with nothing added, on learned potentials and then in DFT, found a rearranged form, which is the start here. Its energy against the first, in eV a cell, is -0.35 in r²SCAN+rVV10, -0.07 in RPBE and -0.15 in rev-vdW-DF2. Back bonds broken: 2 Hf–O. New ones: 2 Hf–O. A real surface needn't have this form. The modified layer is the lowest, in r²SCAN+rVV10 in our DFT code, of those that learned potentials proposed after 4,955 trial structures. A plasma leaves a layer that is less ordered, and often thicker. Its lattice is r²SCAN+rVV10's, from our DFT code. Its free atoms were relaxed in r²SCAN in VASP, to a largest force of 0.04 eV/Å.", "threshold_in_r²SCAN": {"eV": 17.5, "between_eV": [17.4, 18.36], "found": "where the spare energy vanishes, by interpolation", "the_Hf_leaves_just_above_it_as": "HfFO₂"}, "the_kicked_atoms": {"about": "In r²SCAN, before the kick. Bonds are judged by distance, up to 1.25 times the covalent radii's sum, but none is counted between a compound's cations, and only one for an H on a non-metal. Bader's charges scatter by about 0.1 e between like atoms.", "kicked_mass_Da": 178.5, "depth_of_the_Hf_under_the_highest_atom_Å": 1.2, "bonds_to_the_rest_Å": {"Hf–O": [1.99, 1.99, 2.04, 2.12, 2.3], "Hf–F": [2.28]}, "Bader_charges_e": {"the_kicked_Hf": 2.61, "mean_of_the_atoms_that_hold_it": {"F": -0.77, "O": -1.28}}, "the_slab's_gap_on_these_k_points_eV": 4.29}, "frozen_removal_energy": {"about": "The energy to take the kicked atoms far away with every atom frozen, theirs and the slab's, as single points on the r²SCAN structure. The slab and the free atoms are each neutral, and each the lowest that a few starting spins led to. The other methods start from r²SCAN's electronic states, and only rVV10 has long-range dispersion. Nothing relaxes, so it's more than a desorption energy.", "eV": {"r²SCAN": 24.8, "r²SCAN+rVV10": 25.12, "PBEsol": 25.07, "RPBE": 22.57, "HSE06": 24.74}, "the_methods": "agree that it costs energy", "spread_eV": 2.55, "spread_%_of_r²SCAN's": 10.3, "moments_in_r²SCAN_μB": {"free Hf": 2, "the slab that is left": 3.99}}, "trials_in_r²SCAN": [{"kick_eV": 15.87, "outcome": "the Hf turned back", "after_fs": 288, "steps_calculated": 113, "highest_rise_Å": 4.08, "drift_of_the_total_energy_%_of_the_kick": 2.7}, {"kick_eV": 17.4, "outcome": "HfFO₂ comes clear, but would fall back", "after_fs": 335, "steps_calculated": 130, "highest_rise_Å": 5.68, "binding_that_remains_eV": 0.59, "spare_eV": -0.08, "gained_by_changes_of_spin_state_eV": 0.03, "drift_of_the_total_energy_%_of_the_kick": 3.1}, {"kick_eV": 18.36, "outcome": "HfFO₂ leaves", "after_fs": 233, "steps_calculated": 97, "highest_rise_Å": 5.18, "kinetic_energy_along_the_normal_eV": 2.18, "binding_that_remains_eV": 0.84, "spare_eV": 1.09, "gained_by_changes_of_spin_state_eV": 0.04, "drift_of_the_total_energy_%_of_the_kick": 2.4}, {"kick_eV": 21.25, "outcome": "HfFO₂ leaves", "after_fs": 184, "steps_calculated": 86, "highest_rise_Å": 5.25, "kinetic_energy_along_the_normal_eV": 5.22, "binding_that_remains_eV": 0.6, "spare_eV": 4.35, "gained_by_changes_of_spin_state_eV": 0.03, "drift_of_the_total_energy_%_of_the_kick": 1.9}, {"kick_eV": 35.02, "outcome": "HfFO₂ leaves", "after_fs": 140, "steps_calculated": 91, "highest_rise_Å": 6.02, "kinetic_energy_along_the_normal_eV": 15.68, "binding_that_remains_eV": 0.95, "spare_eV": 14.4, "drift_of_the_total_energy_%_of_the_kick": 1.3}], "the_slowest_flight_that_left": {"about": "In r²SCAN, after the kick of 18.36 eV. The rise, the kinetic energy and the pull are along the normal, for the centre of mass of the kicked atoms with any ligands that hung on them, less any that have broken away. Their moment is that within the PAW spheres, which hold only part of it.", "columns": ["fs", "rise_Å", "kinetic_energy_eV", "the_cell's_potential_energy_eV", "pull_back_eV_per_Å", "moment_μB"], "rows": [[13.32, 0.58, 16.33, 1.87, 5.24, 0.0], [24.37, 1.03, 13.86, 3.73, 5.64, 0.0], [38.99, 1.56, 11.02, 5.51, 4.69, 0.0], [52.48, 2.01, 9.39, 7.18, 2.77, 0.0], [70.02, 2.54, 7.23, 9.39, 5.97, 0.0], [89.62, 3.02, 4.46, 10.84, 3.85, 0.0], [115.26, 3.53, 2.73, 11.7, 3.93, 0.0], [145.26, 4.01, 2.29, 12.49, 0.98, 0.0], [180.13, 4.51, 1.48, 12.77, 1.51, 0.0], [219.9, 5.02, 1.4, 13.6, 1.12, 0.02]], "hardest_pull_eV_per_Å": 6.34, "at_a_rise_of_Å": 2.7, "as_HfFO₂_comes_clear": {"angle_from_the_normal_deg": 19, "kinetic_energy_of_its_sideways_motion_eV": 0.26, "kinetic_energy_of_its_rotation_and_vibration_eV": 1.02, "kinetic_energy_of_the_slab_eV": 1.54, "largest_move_of_an_atom_of_the_slab_Å": 1.3}}, "least_energy_of_a_particle_that_could_give_the_kick": {"about": "By the kinematics of one elastic head-on collision, from the r²SCAN threshold. They hold only for one direct hit from behind the atom, as by an electron that has crossed a thin foil, and aren't thresholds for a plasma's ions.", "an_ion_eV": {"He": 204.0, "Ne": 47.8, "Ar": 29.2, "Kr": 20.1, "Xe": 17.9}, "an_electron_keV": 798.0}, "tests_of_the_method": {"The frozen removal energy in r²SCAN on a shifted 2×2 mesh": {"eV": 24.84, "difference_eV": 0.04, "difference_%": 0.1}}, "structure": {"about": "In Å, with atoms counted from 0.", "cell": [[10.179, 0.0, 0.0], [0.0, 10.368, 0.0], [0.0, 0.0, 24.3]], "symbols": ["O", "O", "O", "O", "O", "O", "O", "O", "Hf", "Hf", "Hf", "Hf", "Hf", "Hf", "Hf", "Hf", "O", "O", "O", "O", "O", "O", "O", "O", "O", "O", "O", "O", "O", "O", "O", "O", "Hf", "Hf", "Hf", "Hf", "Hf", "Hf", "Hf", "Hf", "O", "O", "O", "O", "O", "O", "O", "O", "O", "O", "O", "O", "O", "O", "O", "O", "Hf", "Hf", "Hf", "Hf", "Hf", "Hf", "Hf", "Hf", "O", "O", "O", "O", "O", "O", "O", "O", "O", "O", "O", "O", "O", "O", "O", "O", "Hf", "Hf", "Hf", "Hf", "Hf", "Hf", "Hf", "Hf", "O", "O", "O", "O", "O", "O", "O", "F", "F"], "positions": [[4.043, 3.686, 2.0], [4.043, 8.87, 2.0], [9.132, 3.686, 2.0], [9.132, 8.87, 2.0], [1.29, 1.035, 2.263], [1.29, 6.219, 2.263], [6.38, 1.035, 2.263], [6.38, 6.219, 2.263], [2.806, 4.949, 2.895], [2.806, 10.134, 2.895], [7.896, 4.949, 2.895], [7.896, 10.134, 2.895], [0.106, 2.399, 3.099], [0.106, 7.583, 3.099], [5.196, 2.399, 3.099], [5.196, 7.583, 3.099], [1.55, 3.67, 3.667], [1.55, 8.854, 3.667], [6.64, 3.67, 3.667], [6.64, 8.854, 3.667], [3.633, 1.3, 3.998], [3.633, 6.484, 3.998], [8.723, 1.3, 3.998], [8.723, 6.484, 3.998], [3.923, 3.98, 4.558], [3.913, 9.151, 4.596], [9.01, 3.976, 4.582], [9.001, 9.171, 4.606], [0.862, 1.609, 4.997], [0.863, 6.792, 5.006], [5.959, 1.598, 4.973], [5.957, 6.79, 4.994], [2.482, 2.804, 5.446], [2.456, 8.005, 5.479], [7.567, 2.795, 5.454], [7.549, 7.997, 5.464], [4.772, 0.218, 5.808], [4.738, 5.415, 5.81], [9.827, 0.253, 5.831], [9.841, 5.405, 5.825], [1.224, 4.158, 6.292], [1.22, 9.375, 6.299], [6.338, 4.19, 6.255], [6.327, 9.335, 6.304], [3.204, 1.278, 6.692], [3.168, 6.478, 6.731], [8.259, 1.276, 6.686], [8.279, 6.493, 6.736], [3.611, 3.831, 7.081], [3.551, 8.997, 7.208], [8.713, 3.838, 7.158], [8.666, 9.012, 7.218], [0.461, 1.029, 7.707], [0.42, 6.16, 7.698], [5.591, 0.986, 7.602], [5.503, 6.157, 7.687], [2.088, 4.944, 8.073], [2.056, 10.139, 8.083], [7.149, 4.932, 8.055], [7.157, 10.158, 8.116], [4.411, 2.405, 8.39], [4.265, 7.509, 8.528], [9.507, 2.494, 8.534], [9.356, 7.534, 8.465], [0.912, 3.656, 9.044], [0.747, 8.766, 8.923], [6.025, 3.526, 8.863], [5.766, 8.885, 8.957], [2.897, 1.267, 9.283], [2.729, 6.382, 9.4], [8.045, 1.281, 9.305], [7.783, 6.488, 9.355], [3.396, 3.841, 9.62], [3.057, 9.1, 9.876], [8.274, 4.0, 9.77], [8.146, 9.142, 9.895], [5.303, 1.578, 10.239], [5.032, 6.808, 10.367], [0.13, 1.772, 10.478], [-0.005, 6.71, 10.445], [1.963, 2.659, 10.747], [1.434, 8.087, 10.753], [6.783, 2.859, 10.835], [6.481, 8.109, 10.803], [4.086, 0.201, 10.927], [3.813, 5.217, 11.062], [9.036, 0.33, 10.983], [8.614, 5.653, 11.055], [0.344, 9.412, 11.629], [5.418, 9.396, 11.786], [2.851, 1.297, 11.908], [7.717, 1.385, 11.903], [7.588, 6.963, 11.982], [2.26, 4.247, 11.85], [5.445, 4.181, 11.514], [2.721, 7.005, 11.951], [8.152, 4.104, 12.258]], "held_atoms": [0, 1, 2, 3, 4, 5, 6, 7, 8, 9, 10, 11, 12, 13, 14, 15, 16, 17, 18, 19, 20, 21, 22, 23], "kicked_atoms": [85], "direction_of_the_kick": [0, 0, 1], "moves_of_over_0.2_Å_by_the_end_of_the_trial_at_18.36_eV": {"O 48": [0.01, 0.07, 0.27], "O 54": [-0.03, 0.2, 0.06], "Hf 56": [0.0, 0.07, 0.23], "Hf 60": [0.04, 0.25, 0.35], "O 64": [0.03, 0.08, 0.2], "O 65": [-0.18, 0.27, 0.13], "O 66": [0.11, 0.14, 0.28], "O 67": [-0.03, 0.21, 0.11], "O 68": [0.06, 0.11, 0.16], "O 69": [-0.11, 0.3, 0.01], "O 72": [-0.07, -0.01, 0.43], "O 74": [0.36, -0.19, 0.25], "O 77": [0.11, 0.25, 0.04], "O 78": [0.24, -0.27, -0.09], "Hf 81": [0.0, -0.05, -0.22], "Hf 82": [0.47, -0.46, -0.06], "Hf 83": [-0.03, 0.18, 0.15], "Hf 85": [-0.45, -0.5, 5.18], "Hf 86": [0.36, -0.33, -0.01], "O 88": [0.24, -0.21, 0.18], "O 89": [-0.05, 0.17, 0.2], "O 90": [0.15, 0.12, 0.22], "O 91": [0.43, -0.27, 0.05], "O 93": [1.72, 0.05, 2.69], "O 94": [-1.45, -0.4, 6.2], "F 95": [0.39, -0.16, 4.22], "F 96": [-1.19, 0.16, -0.49]}}, "run_times": ["r²SCAN relaxation in VASP (97 atoms): 873 s on 16 vCPUs (AMD EPYC).", "single point in VASP (r²SCAN), 8 runs (93 to 97 atoms): 111 to 1,969 s each on 16 vCPUs (AMD EPYC, Intel Xeon).", "single points of a free atom or molecule in VASP, in several spin states (r²SCAN), 5 runs (1 to 4 atoms): 171 to 712 s each on 16 vCPUs (AMD EPYC, Intel Xeon).", "a leg of a r²SCAN trajectory in VASP, 18 runs (97 atoms): 1,940 to 5,263 s each on 16 vCPUs (AMD EPYC, Intel Xeon).", "single points in VASP (r²SCAN, r²SCAN+rVV10, PBEsol, RPBE), 2 runs (96 to 97 atoms): 250 to 1,310 s each on 16 vCPUs (AMD EPYC).", "single points of a free atom or molecule in VASP, in several spin states (r²SCAN, r²SCAN+rVV10, PBEsol, RPBE) (1 atoms): 642 s on 16 vCPUs (AMD EPYC).", "r²SCAN single point in VASP, with Bader's charges by critic2 (97 atoms): 220 s on 16 vCPUs (AMD EPYC).", "single points in VASP (r²SCAN, HSE06), 2 runs (96 to 97 atoms): 937 to 3,423 s each on 16 vCPUs (AMD EPYC, Intel Xeon).", "single points of a free atom or molecule in VASP, in several spin states (r²SCAN, HSE06) (1 atoms): 798 s on 16 vCPUs (Intel Xeon)."]}